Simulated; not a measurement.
{"formula": "PmSc(BO3)2", "space_group": "R-3", "property": "band gap", "method": {"name": "HSE06, without phonons or spin–orbit coupling", "program": "our DFT code"}, "notes": ["Real 4f levels can lie within the gap, and absorb light below it.", "Coordinates of k are in the reciprocal axes of the conventional cell.", "The remaining notes are on the crystal's structure and ground state.", "Pm is calculated as trivalent, with its 4f electrons held in the core, so their moment and levels are left out. Its PAW file is pslibrary's, regenerated with an added f projector that was set by agreement with VASP."], "structure": {"cell": {"a": 4.929, "c": 16.264}, "sites": [["Pm", "3a", 0, 0, 0], ["Sc", "3b", 0, 0, 0.5], ["B", "6c", 0, 0, 0.2428], ["O", "18f", 0.0321, 0.2939, 0.2446]], "relaxed_in": "r²SCAN", "starting_structure": "a calculated one from the Alexandria database"}, "values": {"band_gap_eV": 6.5, "gap_type": "direct", "valence_top_at": "zone-boundary point k = (0, 0.5, 1)", "conduction_bottom_at": "zone-boundary point k = (0, 0.5, 1)", "least_direct_gap_eV": 6.5}, "ground_state": {"method": "r²SCAN", "program": "our DFT code", "energy_above_hull_meV_per_atom": 16, "band_gap_eV": 5.12, "magnetic_order_without_4f_moments": "none"}, "notes_on_the_results": {"on_the_method": {"known_error": "In our tests on 19 crystals other than halides to which it gave over 6 eV, HSE06 missed the measured gap, mostly an edge of absorption, by 0.65 eV on average, and was usually too narrow."}}, "run_times": {"this_property": ["Our DFT code, HSE06 single point (10 atoms, 4×4×4 k-mesh): 7 s on 16 vCPUs (AMD EPYC)."]}}